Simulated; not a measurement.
{"formula": "La4FeSb2S10", "space_group": "Pbcm", "property": "electric field gradients and quadrupole couplings", "method": {"name": "r²SCAN", "program": "dft", "known_error": "In our tests on 74 crystals, none a known magnet or with a U, 83 quadrupole couplings lay typically 10% from the measured ones, but small ones can be far off, and in four salts with nearly degenerate d orbitals Fe's Mössbauer splittings were mostly 1.6 to 3 times too large."}, "notes": ["The gradients are for atoms at rest. Vzz is the tensor's principal value of largest size. A coupling is the size of eQVzz/h, for the isotope's tabulated quadrupole moment Q (Stone, IAEA, INDC(NDS)-0833, 2021). A site's number counts its element's sites in the structure's order.", "Spin–orbit coupling is left out, which can move the gradients at and beside Sb. In our tests it moved some heavy elements' by next to nothing, and Bi's in Bi₂Se₃ by over half.", "The gradients are those of the magnetic state, whose order, uneven filling of the orbitals or slight distortion can give a site a gradient or an asymmetry that the structure's symmetry forbids. Where it makes a site's atoms differ, the largest is given. An NQR line leaves out the hyperfine field of that order, which would split it.", "The remaining notes are on the crystal's structure and ground state.", "r²SCAN can choose the wrong magnetic order, or give one to a crystal that really has none."], "caution": "The crystal's structure or ground state is in some doubt; see the notes after the results.", "structure": {"cell": {"a": 15.109, "b": 7.679, "c": 13.352}, "sites": [["La", "4c", 0.1245, 0.25, 0], ["La", "4c", 0.6256, 0.25, 0], ["La", "4d", 0.1907, 0.618, 0.25], ["La", "4d", 0.4376, 0.3773, 0.25], ["Fe", "4c", 0.3767, 0.25, 0], ["Sb", "4d", 0.0366, 0.9566, 0.25], ["Sb", "4d", 0.2841, 0.0455, 0.25], ["S", "4d", 0.1265, 0.2354, 0.25], ["S", "4d", 0.3739, 0.7598, 0.25], ["S", "8e", 0.0441, 0.5744, 0.1049], ["S", "8e", 0.2088, 0.588, 0.605], ["S", "8e", 0.2914, 0.0768, 0.6012], ["S", "8e", 0.4639, 0.0884, 0.1045]], "relaxed_in": "r²SCAN", "starting_structure": "a measured one from the Crystallography Open Database"}, "values": {"sites": {"La1": {"Vzz_1e21_V_per_m2": 4.79, "asymmetry": 0.74, "isotope": "139La", "quadrupole_coupling_size_MHz": 23.9, "highest_NQR_line_MHz": 4.81}, "La2": {"Vzz_1e21_V_per_m2": 5.96, "asymmetry": 0.4, "isotope": "139La", "quadrupole_coupling_size_MHz": 29.7, "highest_NQR_line_MHz": 6.26}, "La3": {"Vzz_1e21_V_per_m2": 5.06, "asymmetry": 0.33, "isotope": "139La", "quadrupole_coupling_size_MHz": 25.2, "highest_NQR_line_MHz": 5.34}, "La4": {"Vzz_1e21_V_per_m2": 3.75, "asymmetry": 0.32, "isotope": "139La", "quadrupole_coupling_size_MHz": 18.7, "highest_NQR_line_MHz": 3.96}, "Fe": {"Vzz_1e21_V_per_m2": 14.6, "asymmetry": 0.5}, "Sb1": {"Vzz_1e21_V_per_m2": -26.2, "asymmetry": 0.63, "Vzz_axis": "at 54° to its shortest bond (to S)", "isotope": "121Sb", "quadrupole_coupling_size_MHz": 344, "highest_NQR_line_MHz": 96.6}, "Sb2": {"Vzz_1e21_V_per_m2": -25.9, "asymmetry": 0.55, "Vzz_axis": "at 52° to its shortest bond (to S)", "isotope": "121Sb", "quadrupole_coupling_size_MHz": 340, "highest_NQR_line_MHz": 96.8}, "S1": {"Vzz_1e21_V_per_m2": -7.41, "asymmetry": 0.73, "isotope": "33S", "quadrupole_coupling_size_MHz": 12.4, "highest_NQR_line_MHz": 6.74}, "S2": {"Vzz_1e21_V_per_m2": 7.84, "asymmetry": 0.11, "isotope": "33S", "quadrupole_coupling_size_MHz": 13.2, "highest_NQR_line_MHz": 6.59}, "S3": {"Vzz_1e21_V_per_m2": 12.2, "asymmetry": 0.15, "isotope": "33S", "quadrupole_coupling_size_MHz": 20.5, "highest_NQR_line_MHz": 10.3}, "S4": {"Vzz_1e21_V_per_m2": 11.6, "asymmetry": 0.04, "isotope": "33S", "quadrupole_coupling_size_MHz": 19.5, "highest_NQR_line_MHz": 9.75}, "S5": {"Vzz_1e21_V_per_m2": -1.74, "asymmetry": 0.75, "isotope": "33S", "quadrupole_coupling_size_MHz": 2.92, "highest_NQR_line_MHz": 1.59}, "S6": {"Vzz_1e21_V_per_m2": -1.82, "asymmetry": 0.43, "isotope": "33S", "quadrupole_coupling_size_MHz": 3.06, "highest_NQR_line_MHz": 1.57}}}, "ground_state": {"method": "r²SCAN", "program": "dft", "energy_above_hull_meV_per_atom": 0, "magnetic_order": "antiferromagnetic"}, "notes_on_the_results": {"notes": ["By Löwdin's projections, Sb1's p orbital along the axis of Vzz holds 0.97 electrons, and the two across it 0.73 each on average; Sb2's p orbital along the axis of Vzz holds 0.97 electrons, and the two across it 0.74 each on average. These counts move charge from anions to cations, so they compare only between sites with like neighbours, and to about 0.03 electron. In our tests such counts followed large changes of a gradient, but not always those of about 10%.", "The remaining notes are on the crystal's structure and ground state.", "The ground state's band edges weren't searched for again with spin–orbit coupling, so its gap with that may be too wide.", "Without a U, the gap in r²SCAN of a compound with moments on an open d shell can be several times too narrow."]}, "run_times": {"this_property": ["r²SCAN single point with electric field gradients (68 atoms, 45 k-points, spin-polarised): 13 min on 16 vCPUs (AMD EPYC).", "r²SCAN single point (68 atoms, 45 k-points, spin-polarised): 15 min on 16 vCPUs (AMD EPYC).", "Together these used 7.3 vCPU-hours."]}}